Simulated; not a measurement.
{"property": "migration barrier of a dopant or an impurity", "host": "GaAs", "host_structure": "zinc-blende", "guest": "Br", "defect": "interstitial Br", "charge": 1, "unpaired_electrons": 0, "choice_of_charge": "A rough first look in r²SCAN tried the charges +1 and −1. This one was taken as the lowest of those over part of the gap. It needn't be the stable one at a given Fermi level.", "definition": "The highest point of the lowest path that was found on which the guest can travel without end in at least one direction, counted from the defect's lowest form (a form is a relaxed local minimum), at a fixed charge and spin. As for diffusion in equilibrium, the path needn't pass through that form, though a guest that starts there has to get out of it first. The guest may take a host atom's site while that atom stays beside it (within 3.3 Å for the lowest form, unless the path has a lower one, and about 4.7 Å on the way, or 0.3 Å more in the larger cell). It leaves out the energy to form the defect, and any trapping at others.", "method": "Plane-wave PAW DFT in our DFT code, on the host's r²SCAN lattice, with the supercell fixed and all atoms free. Forms were relaxed from many starts and joined by climbing-image elastic bands, in r²SCAN at 420 eV, in 64 sites with 2×2×2 k-points. The search then went on from its low forms and hops in 216 sites with one mean-value k-point. In all it took 52 relaxations and 32 bands in r²SCAN. r²SCAN's barrier is from single points on the deciding structures, at 520 eV with 2×2×2 k-points. HSE06's adds to each of those the change from r²SCAN to HSE06 in the 64-site cell, where both relaxed the forms and the bands. HSE06 had no search of its own. The barrier has no spin polarisation. Single points at 420 eV, with the searches' k-points, then tested the lowest form and the highest saddle against r²SCAN's triplet and, if that lay under 2.5 eV above, against a start with opposite spins. Warnings about magnetism can come from those. A charged cell has a uniform background, and no correction, which would nearly cancel in a barrier. There is no zero-point, thermal, spin–orbit or added dispersion term.", "known_errors": "Against measured barriers of interstitials, r²SCAN missed 13 in covalent semiconductors, mostly silicon, by 0.11 eV on average (at worst 0.75 too low); 5 of H, Li and He in TiO₂, SnO₂ and In₂O₃ by 0.42 eV on average (at worst 1.15 too low); and 10 loosely measured ones, most in nitrides, by 0.43 eV on average (at worst 1.15 too low). HSE06 did about as well. None was of a halogen or in HfO₂, ZrO₂ or Al₂O₃, and a measured barrier can include trapping or be along a harder direction. The search can miss a lower form or path. A second one, with other random starts and twice the effort, moved 3 of 97 barriers by over 0.1 eV. VASP, on the same structures, came within 0.02 eV of 18 r²SCAN barriers of closed-shell defects in hosts with a gap, on average, and 0.11 at worst.", "migration_barrier_eV": {"r2SCAN": 1.13, "HSE06": 1.16}, "r2SCAN_barrier_is_for_travel": "in all three dimensions", "directions": {"about": "These are r²SCAN's as relaxed, and those by extent count from form A. Directions and planes are in the conventional cell, and stand for their equivalents, which together may span more dimensions than one path does. All but the lowest had a lighter search, and so are upper bounds.", "r2SCAN_barriers_by_extent_of_travel_eV": {"in all three dimensions": 1.16}}, "path": {"about": "Structures and energies here are r²SCAN's as relaxed, before the final single points, and energies count from form A. A letter stands for all of a form's copies by symmetry, and a hop may be taken either way. Up to five of the lowest forms are listed, with those on the path. Other atoms than those named may lie well off their sites.", "forms": {"A": {"r2SCAN_energy_eV": 0.0, "is": "Br between the sites. Nearest to the guest are 1 As at 2.36 Å, 1 Ga at 2.40 Å and 1 As at 2.89 Å."}}, "hops": [{"hop": 1, "between": ["A", "A"], "largest_moves": "As by 1.6 Å and Br by 1.4 Å", "r2SCAN_energies_along_it_eV": [0.0, 0.12, 0.54, 1.16, 0.66, 0.3, 0.07, 0.0], "is_the_highest": true}, {"hop": 2, "between": ["A", "A"], "largest_moves": "Ga by 1.5 Å and Br by 1.1 Å", "r2SCAN_energies_along_it_eV": [0.0, 0.45, 0.81, 0.66, 0.18, 0.0]}, {"hop": 3, "between": ["A", "A"], "largest_moves": "Br by 1.6 Å", "r2SCAN_energies_along_it_eV": [0.0, 0.06, 0.17, 0.08, 0.05]}], "a_sequence_of_hops_that_repeats": [1, 2, 3], "at_the_highest_saddle": "Nearest to the guest are 1 As at 2.32 Å and 2 Ga at 2.57 Å."}, "r2SCAN_as_relaxed_by_sites_in_the_supercell_eV": {"64": 1.16, "216": 1.16, "64, for the larger cell's form and saddle": 1.16}, "structures": {"about": "The cells are the host's r²SCAN ones. The atoms are those within 4.5 Å of the guest, in Å from it, as r²SCAN relaxed them. The saddle needn't lie beside the lowest form.", "space_group": "F-43m (216)", "conventional_cell_ang": [[5.667, 0.0, 0.0], [0.0, 5.667, 0.0], [0.0, 0.0, 5.667]], "supercell_ang": [[0.0, 0.0, 17.001], [17.001, 0.0, 0.0], [0.0, 17.001, 0.0]], "lowest_form": ["Br 0.00 0.00 0.00", "As 1.64 -1.65 0.41", "Ga -0.89 0.89 -2.04", "As -2.04 2.04 -0.15", "Ga 2.71 0.33 1.55", "Ga -0.33 -2.71 1.55", "As 1.06 1.76 2.73", "As -1.77 -1.06 2.73", "Ga -0.39 3.22 1.31", "Ga -3.22 0.39 1.31", "As -1.91 -1.03 -3.04", "As 1.03 1.91 -3.04", "Ga 2.59 -2.59 -1.61", "Ga -0.36 0.36 4.17", "As 3.86 1.76 -0.07", "As -1.76 -3.87 -0.07", "Ga 2.42 3.21 -1.47", "Ga -3.21 -2.43 -1.47"], "highest_saddle": ["Br 0.00 0.00 0.00", "As -2.31 0.19 -0.19", "Ga 0.53 -1.60 -1.94", "Ga 0.53 1.94 1.60", "As 1.69 -2.81 -0.18", "As 1.69 0.18 2.81", "Ga 3.02 -1.25 1.25", "As 1.65 0.19 -3.12", "As 1.65 3.12 -0.19", "Ga -3.01 -1.42 1.42", "Ga 3.00 1.59 -1.59", "Ga -2.96 1.80 -1.80", "As -1.29 -2.64 2.64", "As -1.34 -2.67 -3.00", "As -1.34 3.01 2.67", "Ga 0.11 -4.09 1.22", "Ga 0.11 -1.22 4.09", "As 4.39 0.17 -0.17", "As -1.27 3.03 -3.03"]}, "warnings_in_any_run_including_those_set_aside": {"cutoff_below_recommended": "The cutoff of 420 eV is below the recommended 500 eV.", "lost_moment": "An atom or the cell lost its initial magnetic moment.", "neb_end_point": "The last end point has a residual force of 0.0955 eV/Å, so the barrier from this end point is underestimated."}, "run_times": ["a first look at one charge, with several r²SCAN relaxations side by side, in our DFT code (65 atoms): 732 s on 16 vCPUs (AMD EPYC).", "a stretch of the search, which is many r²SCAN relaxations and elastic bands, in our DFT code, 2 runs (65 atoms): 4,057 to 6,321 s each on 16 vCPUs (AMD EPYC).", "r²SCAN single point, in our DFT code, 2 runs (65 atoms): 66 to 69 s each on 16 vCPUs (AMD EPYC).", "a stretch of the search, which is many r²SCAN relaxations and elastic bands, in our DFT code (217 atoms): 5,239 s on 32 vCPUs (AMD EPYC).", "r²SCAN single point, at the higher cutoff and on the finer mesh, in our DFT code, 2 runs (217 atoms): 524 to 595 s each on 16 vCPUs (AMD EPYC).", "relaxations in r²SCAN and then in HSE06, in our DFT code (65 atoms): 377 s on 16 vCPUs (AMD EPYC).", "elastic bands in r²SCAN and then in HSE06, with their ends' relaxations, in our DFT code (65 atoms): 2,447 s on 16 vCPUs (AMD EPYC).", "HSE06 single point, in our DFT code (65 atoms): 274 s on 16 vCPUs (AMD EPYC).", "r²SCAN single points that test a closed shell against spin-polarised states, in our DFT code (217 atoms): 784 s on 32 vCPUs (AMD EPYC).", "r²SCAN and HSE06 single points that test a closed shell against spin-polarised states, in our DFT code, 2 runs (65 atoms): 1,621 to 1,770 s each on 16 vCPUs (AMD EPYC)."]}